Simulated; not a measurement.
{"formula": "RbOs2O6", "space_group": "Fd-3m", "property": "relaxed structure and formation energy", "method": {"name": "r²SCAN", "program": "dft", "known_error": "On oxides and halides in our tests, it missed measured formation enthalpies by 0.07 eV per atom and volumes by 1% on average. Its competing phases and elements may have used any of our builds. Put on one zero, their energies agreed within 0.13 meV per atom in nine of ten, but about one magnetic run in fifty ended in another state."}, "notes": ["A learned potential took the relaxation's first steps, and DFT finished it. No distortion of lower symmetry was looked for, except any that an order of spins or orbitals brings, so the crystal may be unstable against one.", "The values with spin–orbit coupling rest on a further run, with no atom moved and the spins started along c. All the others leave it out.", "The hull is built from a list of measured and predicted phases of these elements, in the same method. Most of those were relaxed by a learned potential and then loosely by DFT, which in a few left the potential's cell as it was.", "In our tests the cohesive energies of 22 transition metals missed by 0.4 eV per atom on average, and a compound carries its elements' errors in proportion.", "The formation energy is relative to bcc Rb, hcp Os and O₂ molecules.", "Without a U, r²SCAN can turn an insulating oxide or halide with moments into a metal.", "The magnetic orders were compared without spin–orbit coupling, which is strong on Os, and can change which is lowest.", "r²SCAN can give a metal moments that are too large, or that the real one lacks, and can choose the wrong order."], "caution": "Some of these results are doubtful; see the notes after them.", "structure": {"origin_choice": 2, "cell": {"a": 10.113}, "sites": [["Rb", "8a", 0.125, 0.125, 0.125], ["Os", "16d", 0.5, 0.5, 0.5], ["O", "48f", 0.434, 0.125, 0.125]], "relaxed_in": "r²SCAN", "before_relaxation": {"source": "a measured one from the Crystallography Open Database", "space_group": "Fd-3m", "origin_choice": 2, "cell": {"a": 10.114}, "sites": [["Rb", "8a", 0.125, 0.125, 0.125], ["Os", "16d", 0.5, 0.5, 0.5], ["O", "48f", 0.4332, 0.125, 0.125]]}}, "values": {"formation_energy_eV_per_atom": -1.338, "energy_above_hull_meV_per_atom": 0, "cohesive_energy_eV_per_atom": 5.12, "band_gap_eV": 0.0, "states_at_fermi_level_per_eV_per_atom": 0.25, "unenhanced_sommerfeld_coefficient_mJ_per_K2_per_mol_of_atoms": 0.6, "density_g_per_cm3": 7.22, "volume_Å3_per_atom": 14.36, "magnetic_order": "antiferromagnetic", "kind_of_order_is_decided_in_this_method": true, "net_moment_μB_per_formula_unit": 0.0, "formation_energy_with_spin_orbit_eV_per_atom": -1.347, "band_gap_with_spin_orbit_eV": 0.0, "states_at_fermi_level_with_spin_orbit_per_eV_per_atom": 0.33, "dimensions_of_bonding": 3, "is_polar": false, "nearest_neighbours_Å": {"Os–O": 1.91, "Rb–O": 3.12}, "neighbours": {"Rb": "18 O (6 at 3.12 and 12 at 3.62 Å)", "Os": "6 O at 1.91 Å [OsO₆ octahedron]", "O": "2 Os at 1.91 Å (139° apart) and 3 Rb (1 at 3.12 and 2 at 3.62 Å)"}, "shortest_distances_of_other_pairs_Å": {"Os–Os": 3.58}, "lowest_mixture_of_other_formulas": [{"formula": "RbOs3O9", "space_group": "P6/mmm", "share_of_atoms": 0.825, "formation_energy_eV_per_atom": -1.272, "structure_is_by_analogy": true}, {"formula": "Rb2OsO4", "space_group": "Cmc2_1", "share_of_atoms": 0.167, "formation_energy_eV_per_atom": -1.563, "structure_is_from": "our own calculations"}, {"formula": "Os", "share_of_atoms": 0.008}], "energy_above_that_mixture_meV_per_atom": -27}, "measured": ["Measured at 300 K: a = 10.114 Å (Galati et al., Journal of Materials Chemistry, 2006; COD 7202515). The relaxed volume is the same. In the measured cell, the relaxed fractional coordinates put every atom within 0.01 Å of its measured place.", "The measured superconducting critical temperature is 6.28 K, by heat-relaxation calorimetry, on 21 small single crystals (Nagao et al., arXiv:0906.4656, 2009).", "The measured Sommerfeld coefficient is 44.73 mJ/K² per mole of formula units, below 10 K, by heat-relaxation calorimetry, on 21 small single crystals (Nagao et al., arXiv:0906.4656, 2009).", "Measured: Sommerfeld coefficient 4.97 mJ/(K² mol of atoms) (below 10 K, by heat-relaxation calorimetry, on 21 small single crystals).", "Measured: Sommerfeld coefficient 4.44 mJ/(K²·mol of atoms) (β-pyrochlore, approximate).", "Measured: band gap 0 eV (a metal, no gap).", "Measured: volume 14.37 Å³/atom (300 K, diffraction).", "Measured: volume 14.34 Å³/atom (2 K, diffraction)."], "notes_on_the_results": {"notes": ["The states at the Fermi level are averaged over about 0.1 eV. Its bands overlap so little that this average may be what gives it most of them, so they and the Sommerfeld coefficient are only rough.", "Through its 6 O, Os shares corners with 6 Os (Os–O–Os 139°). That count leaves out Rb.", "Another structure of this formula, one built by analogy with a form of KOs₂O₆, in space group P-1, lies 13 meV per atom above the crystal.", "The relaxed crystal is itself among the listed phases, one from the Materials Project, and the Materials Project or the COD lists a sample in its space group.", "In its magnetic order, a distortion shifts atoms by up to 0.08 Å, which is averaged out in the structure that is given. Before that averaging, Os has 6 O (2 at 1.90, 2 at 1.91 and 2 at 1.92 Å).", "It has no gap, as the valence and conduction bands overlap, by at least 0.17 eV.", "With spin–orbit coupling it has no gap, as the valence and conduction bands overlap by at least 0.11 eV. Without it there is none, as they overlap by at least 0.17 eV. The two overlaps come from different k-points, so a change in them needn't all be the coupling's."]}, "run_times": {"relaxation_and_ground_state": ["r²SCAN single point, 8 runs: from 6 s (18 atoms, 5×5×5 k-mesh, light settings) to 45 s (18 atoms, 7×7×7 k-mesh) on 4 vCPUs, summing to 2.9 min.", "r²SCAN single point, 6 runs (spin-polarised): from 9 s (18 atoms, 5×5×5 k-mesh, light settings) to 75 s (36 atoms, 245 k-points) on 16 vCPUs (AMD EPYC), summing to 2.8 min.", "r²SCAN relaxation, 7 runs: from 9 s (18 atoms, 6×6×6 k-mesh, 5 steps) to 63 s (36 atoms, 245 k-points, 6 steps) on 16 vCPUs (AMD EPYC), summing to 4.3 min.", "r²SCAN single point, 2 runs (36 atoms, 64 k-points, spin-polarised, light settings): 3.0 to 8.3 min each on 16 vCPUs (AMD EPYC).", "r²SCAN single point with band energies, 3 runs (36 atoms, 245 k-points, spin-polarised): from 61 s (bands at 17 k-points) to 76 s (bands at 15 k-points) on 16 vCPUs (AMD EPYC), summing to 3.5 min.", "r²SCAN single point with density of states (36 atoms, 32 k-points, 256-point k-mesh for the density of states, spin-polarised): 49 s on 16 vCPUs (AMD EPYC).", "r²SCAN+SOC single point with density of states (36 atoms, 32 k-points, 256-point k-mesh for the density of states): 13 min on 16 vCPUs (AMD EPYC).", "r²SCAN+SOC single point with band energies (36 atoms, 32 k-points, bands at 11 k-points): 8.3 min on 16 vCPUs (AMD EPYC).", "Together these used 12 vCPU-hours."]}}